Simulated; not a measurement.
{"formula": "CdBeTe2", "space_group": "Pmn2_1", "property": "effective masses", "method": {"name": "r²SCAN+rVV10 without spin–orbit coupling or phonons, as the bare bands' conductivity masses, averaged over each edge's carriers at 300 K", "program": "The DFT code and BoltzTraP2 26.3.1", "known_error": "In our tests against HSE06 with spin–orbit coupling, r²SCAN's mean masses were 8% off for the electrons of 12 semiconductors and 13% off for the holes of nine, which were mostly too light."}, "notes": ["A carrier's mass is the harmonic mean over directions.", "The distance to the next band is the least at one k-point, among the states within 0.1 eV of the edge.", "Spin–orbit coupling on its heavy atoms can change the masses markedly.", "Coordinates of k are in the reciprocal axes of the conventional cell.", "The remaining notes are on the crystal's structure and ground state.", "The gap in r²SCAN+rVV10 is typically 20 to 30% too narrow, by our tests.", "With spin–orbit coupling a gap in r²SCAN+rVV10 is usually too narrow, so it needn't be nearer the real one than the gap without."], "structure": {"cell": {"a": 4.235, "b": 8.678, "c": 6.062}, "sites": [["Cd", "2a", 0, 0.1442, 0], ["Be", "2a", 0, 0.6098, -0.0005], ["Te", "2a", 0, 0.4031, 0.277], ["Te", "2a", 0, 0.8522, 0.2005]], "relaxed_in": "r²SCAN+rVV10", "starting_structure": "a calculated one from the Alexandria database"}, "values": {"electron_mass_mₑ": 0.38, "electron_masses_by_direction_mₑ": {"along b": 0.19, "along a": 0.55, "along c": 1.3}, "electron_density_of_states_mass_mₑ": 0.51, "effective_density_of_conduction_states_at_300_K_per_cm3": 9.1e+18, "conduction_bottom_at": "Γ", "distance_to_the_next_conduction_band_eV": 0.17, "hole_mass_mₑ": 0.5, "hole_masses_by_direction_mₑ": {"along a": 0.2, "along c": 0.94, "along b": 44}, "hole_density_of_states_mass_mₑ": 1.5, "effective_density_of_valence_states_at_300_K_per_cm3": 4.5e+19, "valence_top_at": "zone-boundary point k = (0, 0.5, 0)", "distance_to_the_next_valence_band_eV": 0.22}, "ground_state": {"method": "r²SCAN+rVV10", "program": "dft", "energy_above_hull_meV_per_atom": 39, "magnetic_order": "none"}, "notes_on_the_results": {"notes": ["The valence band comes within 0.02 eV of its top at Γ too.", "The remaining notes are on the crystal's structure and ground state.", "Another structure of this formula, one built by analogy in space group I-42d, lies 21 meV per atom below the crystal."]}, "run_times": {"this_property": ["r²SCAN+rVV10 single point with band energies (8 atoms, 54 k-points, bands at 54 k-points): 18 s on 4 vCPUs (AMD EPYC).", "r²SCAN+rVV10 single point with band energies, 5 runs (8 atoms, 54 k-points): from 10 s (bands at 248 k-points) to 16 s (bands at 320 k-points) on 16 vCPUs (AMD EPYC), summing to 64 s.", "BoltzTraP2, band interpolation and Boltzmann transport (8 atoms, 5 bands, 717 irreducible k-points): 27 s on 4 vCPUs (AMD EPYC).", "Together these used 20 vCPU-minutes."]}}